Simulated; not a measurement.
{"formula": "CsAg(NO3)2", "space_group": "C2/m", "property": "band gap under pressure", "method": {"name": "r²SCAN, from cells of slightly less and more volume with the shape and atoms relaxed, at 0 K", "program": "dft", "known_error": "In our tests of r²SCAN on nine mostly stiff crystals without moments, the gap's dE/d ln V was on average 1.0 eV from the measured one and its dE/dP 7 meV per GPa, though a soft crystal's error per GPa can be many times that."}, "notes": ["The remaining notes are on the crystal's structure and ground state.", "r²SCAN puts Cu's and Ag's filled d levels too high, so such a compound's gap is typically 0.8 to 1.5 eV too narrow, and can close."], "caution": "Some of these results are doubtful; see the notes after them.", "values": {"gap_slope_with_pressure_meV_per_GPa": 5.5, "gap_slope_with_log_volume_eV": -0.11, "least_direct_gap_slope_with_log_volume_eV": -0.08, "hydrostatic_bulk_modulus_GPa": 20.6}, "structure": {"cell": {"a": 20.633, "b": 5.572, "c": 5.496, "beta": 96.13}, "sites": [["Cs", "4i", 0.0905, 0, 0.286], ["Ag", "4i", 0.3213, 0, 0.1796], ["N", "4i", 0.2597, 0, 0.6617], ["N", "4i", 0.4611, 0, 0.2344], ["O", "4i", 0.2186, 0, 0.8127], ["O", "4i", 0.2408, 0, 0.436], ["O", "4i", 0.3196, 0, 0.7322], ["O", "4i", 0.4786, 0, 0.7414], ["O", "8j", 0.0702, 0.3051, 0.7781]], "relaxed_in": "r²SCAN", "starting_structure": "a calculated one from the Materials Project"}, "ground_state": {"method": "r²SCAN", "program": "dft", "energy_above_hull_meV_per_atom": 0, "band_gap_eV": 3.04, "magnetic_order": "none"}, "notes_on_the_results": {"notes": ["With 2% less and more volume (steps of 0.02 in ln V), and the shape and atoms relaxed, the pressure changes by +0.41 and −0.41 GPa, which is a bulk modulus of 20.6 GPa. Each 1% of volume changes a by 0.41%, b by 0.32% and c by 0.38%, and the angles too.", "The r²SCAN gap changes by +3 meV when squeezed and by −1 meV when stretched, so dE/d ln V is −0.11 eV and dE/dP is 5.5 meV per GPa. The two sides differ, so that slope is rough.", "The least direct gap changes by +3 meV when squeezed and by 0 meV when stretched, so its dE/d ln V is −0.08 eV and its dE/dP is 4.0 meV per GPa. The two sides differ, so that slope is rough.", "A slope of under 1 eV in the volume is within the method's error, so even its sign is unsure."]}, "run_times": {"this_property": ["r²SCAN relaxation in a fixed cell, 9 runs (20 atoms, 135 k-points): from 12 s (1 step) to 34 s (7 steps) on 16 vCPUs, summing to 3.7 min.", "r²SCAN single point with band energies, 3 runs (20 atoms): from 7 s (36 k-points, bands at 36 k-points) to 10 s (35 k-points, bands at 51 k-points) on 16 vCPUs (AMD EPYC), summing to 25 s.", "Together these used 66 vCPU-minutes."]}}